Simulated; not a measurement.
{"formula": "C12H14Cl2I4N2Pb", "space_group": "P2_1/c", "property": "band gap under pressure", "method": {"name": "r²SCAN+rVV10, from cells of slightly less and more volume with the shape and atoms relaxed, at 0 K", "program": "dft", "known_error": "In our tests of r²SCAN on nine mostly stiff crystals without moments, the gap's dE/d ln V was on average 1.0 eV from the measured one and its dE/dP 7 meV per GPa, though a soft crystal's error per GPa can be many times that."}, "notes": ["Its molecules, chains or layers are only weakly bound to one another, so the modulus, and any slope per GPa, is rough.", "The slopes leave out spin–orbit coupling, which can change them.", "The remaining notes are on the crystal's structure and ground state.", "Without spin–orbit coupling, the gap in r²SCAN+rVV10 of a halide of Tl or Pb is typically about 10% too narrow.", "With spin–orbit coupling a gap in r²SCAN+rVV10 is usually too narrow, so it needn't be nearer the real one than the gap without."], "caution": "Some of these results are doubtful; see the notes after them.", "values": {"gap_slope_with_pressure_meV_per_GPa": -35.1, "gap_slope_with_log_volume_eV": 0.38, "least_direct_gap_slope_with_log_volume_eV": 0.37, "hydrostatic_bulk_modulus_GPa": 10.8}, "structure": {"cell": {"a": 15.25, "b": 8.019, "c": 9.043, "beta": 99.7}, "sites": [["N", "4e", 0.1854, -0.0057, 0.4649], ["H", "4e", 0.1355, 0.0622, 0.5013], ["H", "4e", 0.1729, 0.6309, 0.9834], ["H", "4e", 0.1816, 0.0087, 0.3504], ["H", "4e", 0.2404, 0.5438, 0.2577], ["H", "4e", 0.3213, 0.1267, 0.3507], ["H", "4e", 0.3918, 0.0089, 0.8968], ["H", "4e", 0.4732, 0.1824, 0.4913], ["Pb", "2a", 0, 0, 0], ["C", "4e", 0.2735, 0.0378, 0.5469], ["C", "4e", 0.2913, 0.0059, 0.6996], ["C", "4e", 0.3369, 0.1027, 0.4702], ["C", "4e", 0.3761, 0.0358, 0.7779], ["C", "4e", 0.4218, 0.1335, 0.5484], ["C", "4e", 0.4406, 0.0973, 0.7006], ["I", "4e", 0.0401, 0.1692, 0.6961], ["I", "4e", 0.208, 0.5731, 0.5798], ["Cl", "4e", 0.4512, 0.6236, 0.7052]], "relaxed_in": "r²SCAN+rVV10", "starting_structure": "a measured one from the Crystallography Open Database"}, "ground_state": {"method": "r²SCAN+rVV10", "program": "dft", "energy_above_hull_meV_per_atom": 164, "band_gap_eV": 2.54, "band_gap_with_spin_orbit_eV": 1.82, "magnetic_order": "none"}, "notes_on_the_results": {"notes": ["With 2% less and more volume (steps of 0.02 in ln V), and the shape and atoms relaxed, the pressure changes by +0.23 and −0.21 GPa, which is a bulk modulus of 10.8 GPa. Each 1% of volume changes a by 0.17%, b by 0.80% and c by 0.02%, and the angles too.", "The r²SCAN+rVV10 gap changes by −7 meV when squeezed and by +8 meV when stretched, so dE/d ln V is 0.38 eV and dE/dP is −35.1 meV per GPa.", "The gap stays direct, so the least direct gap has nearly the same slope.", "A slope of under 1 eV in the volume is within the method's error, so even its sign is unsure.", "The remaining notes are on the crystal's structure and ground state.", "The ground state's band edges weren't searched for again with spin–orbit coupling, so its gap with that may be too wide."]}, "run_times": {"this_property": ["r²SCAN+rVV10 relaxation in a fixed cell, 7 runs (70 atoms, 36 k-points): from 36 s (1 step) to 99 s (8 steps) on 16 vCPUs, summing to 6.7 min.", "r²SCAN+rVV10 single point with band energies, 3 runs (70 atoms, 12 k-points, bands at 32 k-points): 27 to 35 s each on 16 vCPUs, summing to 95 s.", "Together these used 2.2 vCPU-hours."]}}